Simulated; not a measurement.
{"formula": "Na", "space_group": "Im-3m", "property": "relaxed structure and ground state", "method": {"name": "r²SCANh", "program": "dft", "in_general": "The crystal is relaxed with density functional theory in a plane-wave PAW code, using r²SCANh, a hybrid of r²SCAN with a tenth of exact exchange, with spin. DFT starts from a learned potential's guess (PET-MAD or PET-OMat) where that lies near the starting structure, and from the starting structure too where the guess goes far. A few collinear magnetic orders are tried wherever a moment survives, and the relaxation keeps the starting symmetry unless such an order lowers it. All this is at 0 K, for perfectly ordered crystals, without zero-point energy, spin–orbit coupling, a Hubbard U or long-range dispersion forces. Here r²SCAN relaxes each crystal first and searches its magnetic orders. r²SCANh then relaxes it again on a coarser k-mesh, and its energy is corrected to the usual mesh by the change that r²SCAN shows between the two. That leaves an error of about 2 meV per atom in an insulator, and up to 20 in a metal. Where both functionals give a crystal no moments and a gap of over 0.15 eV, and r²SCAN shows that the coarser mesh displaces its structure, that is corrected in the same way."}, "notes": ["r²SCANh began from r²SCAN's result, and ran on a coarser k-mesh. Its energy is corrected to the usual mesh by the change that r²SCAN shows between the two, which in a metal leaves it uncertain by 5 to 20 meV per atom."], "values": {"volume_Å3_per_atom": 37.67, "density_g_per_cm3": 1.01, "formation_energy_eV_per_atom": 0.0, "band_gap_eV": 0.0, "magnetic_order": "none"}, "structure": {"cell": {"a": 4.224}, "sites": [["Na", "2a", 0, 0, 0]], "relaxed_in": "r²SCANh", "starting_structure": "a measured one from the Crystallography Open Database", "before_relaxation": {"space_group": "Im-3m", "cell": {"a": 4.235}, "sites": [["Na", "2a", 0, 0, 0]]}}, "measured": ["Measured at 78 K: a = 4.235 Å (Barrett, Acta Crystallographica, 1956; COD 9011002). The relaxed volume is 0.8% smaller."], "notes_on_the_results": {"notes": ["Relaxed Na: space group Im-3m, 1 atom in the primitive cell, 37.67 Å³ per atom, 1.01 g/cm³", "Neighbours: Na has 8 Na at 3.66 Å [cube].", "Formation energy: 0.000 eV per atom, from bcc Na (space group Im-3m).", "Magnetism: no moments.", "r²SCAN had relaxed the crystal to 37.67 Å³ per atom.", "Band gap (r²SCANh): none, so it is a metal."]}, "run_times": {"this_calculation": ["r²SCAN single point, 3 runs (1 atom): from 4 s (6×6×6 k-mesh, spin-polarised) to 5 s (18×18×18 k-mesh) on 4 vCPUs (AMD EPYC), summing to 13 s.", "r²SCAN relaxation, 3 runs (1 atom): from 5 s to 7 s (both of those: 14×14×14 k-mesh, spin-polarised, 4 steps) on 4 vCPUs (AMD EPYC), summing to 17 s.", "r²SCANh relaxation (1 atom, 11×11×11 k-mesh, 2 steps): 19 s on 16 vCPUs (Intel Xeon).", "Together these used 7.1 vCPU-minutes."]}}